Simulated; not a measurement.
{"formula": "Ti5Bi2", "space_group": "C2/m", "property": "plasma frequency and Fermi velocity", "method": {"name": "r²SCAN", "program": "The DFT code and BoltzTraP2 26.3.1", "known_error": "In our tests on 28 metals, its plasma frequencies missed the measured ones by 13% in the median and were mostly too high, most of all in the magnets Fe and FeSn, at 1.7 and 2.6 times the measured."}, "notes": ["BoltzTraP2 interpolated the bands from 3188 irreducible k-points. The sums over the Fermi surface are at 300 K, without spin–orbit coupling, averaged over magnetic domains. The plasma frequency is Drude's, unscreened. All electrons are taken to have one mean free path λ, which isn't calculated. Correlations that make electrons heavier are left out.", "These are the figures of the magnetic order that is given, and can change much with that order.", "The remaining notes are on the crystal's structure and ground state.", "r²SCAN can give a metal moments that are too large, or that the real one lacks, and can choose the wrong order."], "structure": {"cell": {"a": 9.838, "b": 3.748, "c": 7.275, "beta": 96.22}, "sites": [["Ti", "2a", 0, 0, 0], ["Ti", "4i", 0.14, 0, 0.4242], ["Ti", "4i", 0.3004, 0, 0.867], ["Bi", "4i", 0.4151, 0, 0.2749]], "relaxed_in": "r²SCAN", "starting_structure": "a calculated one from the Alexandria database"}, "values": {"plasma_frequency_eV": 1.65, "rms_fermi_velocity_1e5_m_per_s": 1.53, "resistivity_times_mean_free_path_1e-16_ohm_m2": 30.3, "lowest_plasma_frequency_eV": 1.48, "highest_plasma_frequency_eV": 1.86, "resistivity_times_mean_free_path_along_best_axis_1e-16_ohm_m2": 23.8, "resistivity_times_mean_free_path_along_worst_axis_1e-16_ohm_m2": 36.2}, "ground_state": {"method": "r²SCAN", "program": "dft", "energy_above_hull_meV_per_atom": 48, "magnetic_order": "antiferromagnetic"}, "notes_on_the_results": {"notes": ["The plasma frequency is 1.86 eV at 24° from the normal to the ab plane, 1.58 along b and 1.48 at 10° from [10−1], with a root mean square of 1.65. On their own k-mesh, these sums have 0.85 states per eV and atom at the Fermi level.", "The resistivity times λ is 23.8 × 10⁻¹⁶ Ω m² at 25° from [101], 34.1 along b and 36.2 at 8° from [10−1], with a harmonic mean of 30.3."]}, "run_times": {"this_property": ["r²SCAN single point with band energies, 12 runs (14 atoms, 384 k-points, spin-polarised): from 1.8 min (bands at 170 k-points) to 3.1 min (bands at 638 k-points) on 16 vCPUs, summing to 30 min.", "BoltzTraP2, band interpolation and Boltzmann transport, 3 runs (14 atoms, 16 bands): from 6 s (397 irreducible k-points) to 10 s (1,171 irreducible k-points) on 4 vCPUs (AMD EPYC), summing to 23 s.", "BoltzTraP2, band interpolation and Boltzmann transport (14 atoms, 16 bands, 3,188 irreducible k-points): 33 s on 32 vCPUs (AMD EPYC).", "Together these used 8.4 vCPU-hours."]}}